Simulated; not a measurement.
{"formula": "C6H5N2O6Rb", "space_group": "P2_1/c", "property": "band gap", "method": {"name": "HSE06, without phonons or spin–orbit coupling, but for the values that name the coupling", "program": "dft", "known_error": "In our tests on 150 semiconductors to which it gave 1 to 4 eV, HSE06 missed the measured gap by 0.3 eV on average, and was up to about 1 eV too narrow in ionic ones."}, "notes": ["HSE06's band edges were sought on its k-mesh, at points where the ground state's bands lie at or near their edges, and where its own levels pointed to a narrower gap. So a place that symmetry doesn't fix is usually taken from those bands, and is only rough.", "Coordinates of k are in the reciprocal axes of the conventional cell."], "caution": "The crystal's structure or ground state is in some doubt; see the notes after the results.", "structure": {"cell": {"a": 5.656, "b": 20.705, "c": 7.235, "beta": 91.57}, "sites": [["Rb", "4e", 0.186, 0.0081, 0.2339], ["C", "4e", 0.0143, 0.1445, 0.5339], ["C", "4e", 0.1018, 0.2395, 0.0734], ["C", "4e", 0.1169, 0.7238, 0.5133], ["C", "4e", 0.1641, 0.1972, 0.5941], ["C", "4e", 0.2078, 0.6644, 0.0543], ["C", "4e", 0.2686, 0.7284, 0.0793], ["O", "4e", 0.0636, 0.6157, 0.4589], ["O", "4e", 0.0776, 0.0867, 0.5542], ["O", "4e", 0.3297, 0.0389, 0.8554], ["O", "4e", 0.3599, 0.6452, 0.6362], ["O", "4e", 0.3764, 0.5633, 0.0501], ["O", "4e", 0.4794, 0.1334, 0.2562], ["N", "4e", 0.1834, 0.6583, 0.5366], ["N", "4e", 0.377, 0.6174, 0.1196], ["H", "4e", 0.2172, 0.201, 0.1221], ["H", "4e", 0.2669, 0.0571, 0.7391], ["H", "4e", 0.3314, 0.184, 0.6605], ["H", "4e", 0.4259, 0.0738, 0.9052], ["H", "4e", 0.4362, 0.7409, 0.1451]], "relaxed_in": "r²SCAN+rVV10", "starting_structure": "a measured one from the Crystallography Open Database"}, "values": {"band_gap_eV": 2.91, "gap_type": "direct", "valence_top_at": "near k = (0.45, 0, −0.22)", "conduction_bottom_at": "near k = (0.45, 0, −0.22)", "least_direct_gap_eV": 2.91, "band_gap_with_spin_orbit_eV": 2.91}, "ground_state": {"method": "r²SCAN+rVV10", "program": "dft", "energy_above_hull_meV_per_atom": 477, "band_gap_eV": 2.19, "magnetic_order": "none"}, "notes_on_the_results": {"notes": ["The conduction bands are as low at the zone-boundary point k = (0.5, 0, 0), to within 0.01 eV.", "Spin–orbit coupling doesn't change the gap in r²SCAN on this structure, and so is taken not to change HSE06's.", "The remaining notes are on the crystal's structure and ground state.", "Its volume ends 6% smaller than in the measured structure from which it began."]}, "run_times": {"this_property": ["HSE06 single point with band energies (80 atoms, 8 k-points, bands at 7 k-points): 44 s on 32 vCPUs (AMD EPYC).", "r²SCAN single point, 2 runs (80 atoms): 11 s (12 k-points) and 22 s (48 k-points) on 16 vCPUs (AMD EPYC).", "r²SCAN single point with band energies, 2 runs (80 atoms, 12 k-points): 24 s (bands at 37 k-points) and 30 s (bands at 45 k-points) on 16 vCPUs (AMD EPYC).", "r²SCAN+SOC single point with band energies (80 atoms, 12 k-points, with a search for the band edges over many further k-points): 44 s on 16 vCPUs (AMD EPYC).", "Together these used 58 vCPU-minutes.", "Of these, the runs added for a study of the band edges with spin–orbit coupling (methods run: r²SCAN, r²SCAN+SOC) used 35 vCPU-minutes.", "A calculation may also rest on runs that weren't added for it."]}}